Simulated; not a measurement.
{"formula": "KAs2F7", "space_group": "P2_1/c", "property": "relaxed structure and formation energy", "method": {"name": "r²SCAN+rVV10", "program": "dft", "known_error": "On layered crystals in our tests, it missed measured formation enthalpies by 0.08 eV per atom and volumes by 1.9% on average; but in 131 F-rich crystals, r²SCAN+rVV10, mostly without a U, made every volume smaller than the measured one, by 6% on average. Its competing phases and elements may have used any of our builds. Put on one zero, their energies agreed within 0.13 meV per atom in nine of ten, but about one magnetic run in fifty ended in another state."}, "notes": ["A learned potential took the relaxation's first steps, and DFT finished it. No distortion of lower symmetry was looked for, except any that an order of spins or orbitals brings, so the crystal may be unstable against one.", "The hull is built from a list of measured and predicted phases of these elements, in the same method. Most of those were relaxed by a learned potential and then loosely by DFT, which in a few left the potential's cell as it was.", "A label such as As1 counts that element's sites, in the structure's order.", "The formation energy is relative to bcc K, grey As and F₂ molecules.", "Our list of phases has no other structure of this formula, so none was compared.", "The gap of a halide in r²SCAN+rVV10 is typically 25 to 35% too narrow, by our tests."], "values": {"formation_energy_eV_per_atom": -2.497, "energy_above_hull_meV_per_atom": 0, "cohesive_energy_eV_per_atom": 3.82, "band_gap_eV": 5.36, "gap_is_direct": false, "least_direct_gap_eV": 5.4, "density_g_per_cm3": 3.48, "volume_Å3_per_atom": 15.38, "magnetic_order": "none", "dimensions_of_bonding": 2, "is_polar": false, "nearest_neighbours_Å": {"As–F": 1.75, "K–F": 2.62}, "neighbours": {"K": "10 F at 2.62 to 3.10 Å", "As1": "4 F (2 at 1.76, 1 at 1.92 and 1 at 1.96 Å)", "As2": "3 F (1 at 1.75, 1 at 1.76 and 1 at 1.77 Å) [AsF₃ trigonal pyramid]", "F1": "1 As at 1.92 Å and 3 K (1 at 2.63, 1 at 2.67 and 1 at 2.76 Å)", "F2 and F4": "1 As at 1.76 Å and 2 K at 2.62 to 2.82 Å", "F3": "1 As at 1.76 Å and 2 K at 2.77 and 3.10 Å", "F5 and F7": "1 As at 1.77 to 1.96 Å", "F6": "1 As at 1.75 Å and 1 K at 2.96 Å"}, "lowest_mixture_of_other_formulas": [{"formula": "KAs4F13", "space_group": "I-4", "share_of_atoms": 0.6, "formation_energy_eV_per_atom": -2.419, "structure_is_by_analogy": true}, {"formula": "KAsF4", "space_group": "P2_1/c", "share_of_atoms": 0.4, "formation_energy_eV_per_atom": -2.607, "structure_is_by_analogy": true}], "energy_above_that_mixture_meV_per_atom": -3}, "structure": {"cell": {"a": 10.621, "b": 7.247, "c": 8.534, "beta": 110.52}, "sites": [["K", "4e", 0.0804, 0.1537, 0.2242], ["As", "4e", 0.2301, 0.6836, 0.1683], ["As", "4e", 0.4067, 0.1691, 0.1241], ["F", "4e", 0.064, 0.6813, 0.601], ["F", "4e", 0.1354, 0.5051, 0.214], ["F", "4e", 0.181, 0.6273, 0.9542], ["F", "4e", 0.2337, 0.2068, 0.0172], ["F", "4e", 0.3712, 0.4988, 0.2015], ["F", "4e", 0.3742, 0.117, 0.3066], ["F", "4e", 0.3852, 0.5629, 0.5541]], "relaxed_in": "r²SCAN+rVV10", "before_relaxation": {"source": "a calculated one from the Materials Project", "space_group": "P2_1/c", "cell": {"a": 10.713, "b": 7.268, "c": 8.614, "beta": 110.59}, "sites": [["K", "4e", 0.0788, 0.1549, 0.2243], ["As", "4e", 0.2302, 0.6846, 0.1665], ["As", "4e", 0.4055, 0.1725, 0.1245], ["F", "4e", 0.0653, 0.6803, 0.6008], ["F", "4e", 0.1359, 0.5052, 0.2111], ["F", "4e", 0.1812, 0.6297, 0.953], ["F", "4e", 0.2334, 0.2085, 0.0175], ["F", "4e", 0.371, 0.5008, 0.1994], ["F", "4e", 0.3732, 0.1208, 0.3061], ["F", "4e", 0.385, 0.5602, 0.5562]]}}, "notes_on_the_results": {"notes": ["The strongest bonds, judged by their lengths, form layers, and the shortest contact between those is As–F at 2.62 Å.", "The relaxed crystal is itself among the listed phases, one from the Materials Project, and the Materials Project or the COD lists a sample in its space group.", "No moments survive from a start with parallel spins.", "The band gap is indirect, from the zone-boundary point k = (0.5, 0, 0) to a point near k = (0.49, 0.35, 0). The least direct gap lies at the zone-boundary point k = (0.5, 0, 0). Here k is in the reciprocal axes of the conventional cell."]}, "run_times": {"relaxation_and_ground_state": ["The learned potential PET-MAD, first guess at the structure, which DFT may not use (40 atoms): 13 s on 4 vCPUs (Intel Xeon).", "r²SCAN+rVV10 single point (40 atoms, 18 k-points, spin-polarised): 17 s on 16 vCPUs (AMD EPYC).", "r²SCAN+rVV10 relaxation, 2 runs (40 atoms): 20 s (18 k-points, 11 steps) and 28 s (72 k-points, 2 steps) on 16 vCPUs (AMD EPYC).", "r²SCAN+rVV10 single point with band energies, 3 runs (40 atoms, 18 k-points): from 16 s (bands at 15 k-points) to 30 s (bands at 57 k-points) on 16 vCPUs (AMD EPYC), summing to 72 s.", "Together these used 37 vCPU-minutes."]}}